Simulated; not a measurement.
{"formula": "SrMgSnSe4", "space_group": "Fdd2", "property": "relaxed structure and ground state", "method": {"name": "optB88-vdW", "program": "VASP 6.6.1", "in_general": "The crystal is relaxed with density functional theory in VASP, a plane-wave PAW code, using optB88-vdW, a nonlocal van der Waals functional, with spin. DFT starts from a learned potential's guess (PET-MAD or PET-OMat) where that lies near the starting structure, and from the starting structure too where the guess goes far. A few collinear magnetic orders are tried wherever a moment survives, and the relaxation keeps the starting symmetry unless such an order lowers it. All this is at 0 K, for perfectly ordered crystals, without zero-point energy, spin–orbit coupling or a Hubbard U. VASP gives the energies, forces and stresses, and our own optimiser moves the atoms and the cell, with the stress corrected for the finite cutoff."}, "values": {"volume_Å3_per_atom": 29.16, "density_g_per_cm3": 4.45, "formation_energy_eV_per_atom": -1.161, "band_gap_eV": 1.71, "least_direct_gap_eV": 1.71, "magnetic_order": "none"}, "structure": {"cell": {"a": 21.922, "b": 22.051, "c": 13.512}, "sites": [["Sr", "8a", 0, 0, 0], ["Sr", "8a", 0, 0, 0.4963], ["Sr", "16b", 0.0018, 0.2472, 0.9978], ["Mg", "16b", 0.0726, 0.3744, 0.283], ["Mg", "16b", 0.1125, 0.3764, 0.7495], ["Sn", "16b", 0.0697, 0.1252, 0.2072], ["Sn", "16b", 0.1148, 0.1246, 0.747], ["Se", "16b", 0.0318, 0.1232, 0.8791], ["Se", "16b", 0.033, 0.3758, 0.6123], ["Se", "16b", 0.036, 0.3742, 0.1025], ["Se", "16b", 0.038, 0.1268, 0.3894], ["Se", "16b", 0.1236, 0.2154, 0.6271], ["Se", "16b", 0.1241, 0.0358, 0.6233], ["Se", "16b", 0.1244, 0.0339, 0.1273], ["Se", "16b", 0.1246, 0.2152, 0.1242]], "relaxed_in": "optB88-vdW", "starting_structure": "a measured one from the Crystallography Open Database", "before_relaxation": {"space_group": "Fdd2", "cell": {"a": 21.76, "b": 21.858, "c": 13.406}, "sites": [["Sr", "8a", 0, 0, 0], ["Sr", "8a", 0, 0, 0.4958], ["Sr", "16b", 0.002, 0.2473, 0.9963], ["Mg", "16b", 0.0738, 0.3746, 0.2809], ["Mg", "16b", 0.1118, 0.3765, 0.7493], ["Sn", "16b", 0.0693, 0.1251, 0.2063], ["Sn", "16b", 0.1148, 0.1246, 0.7467], ["Se", "16b", 0.0317, 0.1232, 0.875], ["Se", "16b", 0.0323, 0.3758, 0.614], ["Se", "16b", 0.0377, 0.3743, 0.1014], ["Se", "16b", 0.0395, 0.1267, 0.3861], ["Se", "16b", 0.1225, 0.2146, 0.6289], ["Se", "16b", 0.1234, 0.037, 0.6249], ["Se", "16b", 0.1241, 0.0352, 0.1288], ["Se", "16b", 0.1236, 0.2144, 0.1262]]}}, "measured": ["Measured at an unlisted temperature: a = 21.760 Å, b = 21.858 Å and c = 13.406 Å (Assoud et al., Chemistry of Materials, 2004; COD 4000405). The relaxed volume is 2.4% larger. In the measured cell, the relaxed fractional coordinates put every atom within 0.06 Å of its measured place."], "notes_on_the_results": {"notes": ["Relaxed SrMgSnSe₄: space group Fdd2, 56 atoms in the primitive cell, 29.16 Å³ per atom, 4.45 g/cm³", "Neighbours: Sr1, Sr2 and Sr3 have 8 Se at 3.21 to 3.36 Å. Mg1 and Mg2 have 4 Se at 2.54 to 2.64 Å [MgSe₄, with angles of 98 to 127°]. Sn1 and Sn2 have 4 Se at 2.55 to 2.60 Å [SnSe₄, with angles of 100 to 123°]. Se1, Se2, Se3, Se4, Se5, Se6, Se7 and Se8 have 1 Sn at 2.55 to 2.60 Å, 1 Mg at 2.54 to 2.64 Å and 2 Sr at 3.21 to 3.36 Å. The shortest Mg–Sn distance is 3.33 Å.", "Formation energy: −1.161 eV per atom, from fcc Sr (space group Fm-3m), hcp Mg (space group P6_3/mmc), grey Sn (space group Fd-3m) and trigonal Se (space group P3_121).", "Magnetism: no moments survive from a start with parallel spins.", "Band gap (optB88-vdW): 1.71 eV, direct, at Γ."]}, "run_times": {"this_calculation": ["The learned potential PET-MAD, first guess at the structure, which DFT may not use (56 atoms): 12 s on 4 vCPUs (Intel Xeon).", "VASP, optB88-vdW single point, 2 runs (56 atoms): 17 min (4 k-points, spin-polarised, light settings) and 33 min (16 k-points) on 32 vCPUs (AMD EPYC).", "The learned potential PET-OMat, finite-difference Hessian to precondition DFT's relaxation (56 atoms): 27 s on 4 vCPUs (AMD EPYC).", "VASP, optB88-vdW relaxation (56 atoms, 4 k-points, 4 steps): 49 min on 32 vCPUs (AMD EPYC).", "VASP, optB88-vdW single point with band energies (56 atoms, 9 k-points, bands at 16 k-points): 43 min on 32 vCPUs (AMD EPYC).", "Together these used 76 vCPU-hours."]}}